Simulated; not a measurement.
{"formula": "Mg2Pt5Ge", "space_group": "Pbam", "property": "Bader charges", "method": {"name": "r²SCAN, with Bader's analysis of the density", "program": "our DFT code", "known_error": "In our tests on over 100 crystals, our DFT code's and VASP's mean charges of an element differed by 0.01 e in the median, and by about 0.3 e at most, in perchlorates, where our DFT code's match a calculation with all the electrons."}, "notes": ["A Bader charge is not an oxidation state: in a salt it's usually smaller, and in an alloy it also counts how the atoms share the space.", "Our own script averages the atoms' charges, and gives any maximum of the density on a bond between two like atoms of a non-metal or metalloid to those atoms.", "Electrons between the atoms, as in an electride, count as an atom's unless the density has a maximum there.", "The values leave out spin–orbit coupling."], "structure": {"cell": {"a": 5.531, "b": 10.789, "c": 4.028}, "sites": [["Mg", "4g", 0.1864, 0.1404, 0], ["Pt", "2b", 0, 0, 0.5], ["Pt", "4g", 0.1995, 0.3923, 0], ["Pt", "4h", 0.0553, 0.7416, 0.5], ["Ge", "2d", 0, 0.5, 0.5]], "relaxed_in": "r²SCAN", "starting_structure": "a calculated one from the Alexandria database"}, "values": {"mean_charges_e": {"Mg": 1.65, "Pt": -0.78, "Ge": 0.58}, "mean_basin_volumes_Å3": {"Mg": 4.9, "Pt": 19.6, "Ge": 12.5}}, "ground_state": {"method": "r²SCAN", "program": "our DFT code", "energy_above_hull_meV_per_atom": 0, "magnetic_order": "none"}, "run_times": {"this_property": ["Our DFT code, r²SCAN single point with Bader charges (16 atoms, 378 k-points): 32 s on 16 vCPUs (Intel Xeon)."]}}